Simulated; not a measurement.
{"formula": "MgO", "crystal": "MgO", "space_group": "Fm-3m", "property": "how much a point defect lowers the lattice thermal conductivity", "of": {"defect": "K on Mg's site", "site": "4a (0, 0, 0)", "charge": -1, "unpaired_electrons": 0, "guest's_distance_from_that_site_in_r²SCAN_Å": 0.0, "masses_amu": {"K": 39.1, "Mg": 24.3}, "1e20_per_cm3_as_percent_of_the_atoms": 0.092}, "series": ["Defects on Mg's site in MgO, at a charge of −1, as scatterers of heat", "K on Mg's site in MgO, at each charge, as a scatterer of heat", "K on Mg's site in different crystals, at a charge of −1, as a scatterer of heat"], "method": {"programs": "VASP 6.6.1 for the forces, phono3py 4.13 for three-phonon scattering and the Boltzmann equation, FourPhonon 1.3 for four-phonon scattering, and our own scripts for the sum over the three lowest branches, isotope scattering (by Tamura's formula), relaxations, force constants and T-matrix", "steps": ["The defect's spin and starting structure were taken from a separate search of ours in VASP, among several structures. By that search's energies in r²SCAN, set against HSE06's band edges, this is its stable charge for Fermi levels from 1.43 to 6.54 eV above the valence-band top, in a gap of 6.54 eV.", "It was relaxed in r²SCAN in supercells of 64 and 216 sites, and from r²SCAN's structure in HSE06 and in PBEsol in 64, each at that method's own lattice constants, in a uniform background charge. Since one k-point can distort a defect in the small supercell, r²SCAN relaxed it there with 4 symmetric ones, and the force that one alone then leaves was taken out of the other two methods' relaxations. Its distances and stretching constants are given for the large supercell in r²SCAN, and for the small one in the other two.", "In each of those, force constants were calculated for the guest and its first neighbours, and for any far-moved or spin-bearing atoms and their neighbours, by moves of ±0.02 Å, with symmetry used for equivalent atoms. In r²SCAN's small supercell that was done for the nearest 19 atoms, out to about the second neighbours, and every method takes the outer ones' part from there. HSE06 and PBEsol take the change from the small supercell to the large one from r²SCAN. Further out, to about 8 Å, the change in the force constants comes from the defect's strain and the pure crystal's third-order constants.", "Each phonon's rate of scattering is the T-matrix's, which holds to all orders for one defect in an endless crystal (after Mingo and others, 2010). It's averaged over the defect's orientations, multiplied by the concentration, and added to the phonon's other rates. A rate that is given for a frequency is a weighted mean over the phonons within about 12% of it, each scaled to it as the fourth power (or within about 20% and as the square, for the pure crystal's). So near a sharp resonance it can be far from the rate at that very frequency. Mass and bonds interfere, so their separate parts don't add up to the whole. A resonance here is a frequency at which one scattering channel's phase shift rises through an odd multiple of π/2, where that channel scatters as strongly as it can. It may be sharp or very broad, and is counted only if the shift goes on by at least 0.1π before it falls back. The shifts are found with the crystal's spectrum smoothed over about 0.2% of its highest frequency, so a resonance that needs a sharper feature of that spectrum, such as a flat band's edge, isn't counted. In 200 tests on coarser grids of frequencies and wavevectors, 96% gave the same result within 3%. In the others the lowest resonance moved by up to 60%, or was found on only one grid.", "The pure crystal was relaxed in each method, at 0 K and with no thermal expansion. HSE06's was relaxed in r²SCAN with the hybrid's change in the forces and stress added, as found in a supercell of 64 atoms.", "Its harmonic force constants come from moving each atom by ±0.02 Å, in r²SCAN in a supercell of 216 atoms. HSE06's and PBEsol's are those, plus the method's own difference from r²SCAN in 64 atoms. Each supercell has one k-point, away from Γ, and a cutoff of 420 eV. The dipoles' long-range part has VASP's Born charges in PBEsol, and the electronic permittivity in r²SCAN from our DFT code. It's multiplied by 1.01 in HSE06 and 0.92 in PBEsol, as fitted to their distant force constants.", "Its third- and fourth-order constants were fitted to the forces in small, randomly shaken supercells, in r²SCAN and in PBEsol. HSE06 has no fit of its own. It takes r²SCAN's, with the third order multiplied by 0.98, the ratio of the two methods' cubic forces in one shaken supercell.", "The conductivity is the lattice's alone, with three-phonon, four-phonon and natural isotope scattering, and is a mean over directions unless one is named. Relaxation times were summed over a mesh of 29,791 wavevectors, except in the three lowest branches, which our own script summed over 6,000 distinct ones that crowd towards Γ. There the three- and four-phonon rates are interpolated, with the three-phonon ones near Γ calculated on meshes two and four times as fine. For longer waves than were calculated, both are taken to fall as the square of the frequency. What the full solution of the Boltzmann equation adds to the relaxation times' result was taken from a mesh of 9,261 wavevectors, and the tunnelling between branches was added."], "known_error": "This method missed our pass mark against measurements at 300 K. For 11 impurities that give few free carriers, r²SCAN's added thermal resistivity is typically off by a factor of 1.6, either way, where the mark was 1.5. The worst three are off by 2.5 to 3, and the conductivity itself typically by 22%. Of 21 pairs of their samples that differ clearly, 15 are in the right order. A twelfth impurity gave no result. No oxide is in that check. It's much worse for dopants that give free carriers. For five in Si, 3C-SiC and GaN, the measured added resistivity is typically four times r²SCAN's, and can be far more, probably because the carriers' own scattering is left out. So these values aren't those of a crystal with that many free carriers. The change in the force constants is cut off beyond the nearest atoms, in every method alike. Against r²SCAN's own forces for a frozen sound wave, on ten dopants, that put the bonds' part of the scattering off by about 10% in the middle of the acoustic band, and by a typical factor of 1.5 (2.7 at worst) at the lowest frequencies tested, either way. Against published calculations of 12 defects, r²SCAN's added resistivity is within 40% for nine. For three shallow dopants it's about two to four times smaller than theirs, which we haven't explained."}, "results": {"r²SCAN": {"mean_conductivity_at_300_K_without_free_carriers_W_per_m_K": {"pure": 50.4, "1e17 per cm³": 50.3, "1e18 per cm³": 50.2, "1e19 per cm³": 48.5, "1e20 per cm³": 39.4, "1e21 per cm³": 21.0}, "defects_per_cm3_that_lower_it_by": {"a tenth": 3.3e+19, "half": 5.8e+20}, "with_1e20_defects_per_cm3": {"fall_at_300_K_percent": 22, "added_thermal_resistivity_at_300_K_m_K_per_kW": 5.6, "conductivity_at_300_K_with_part_of_the_scattering_W_per_m_K": {"the change of mass alone": 47.2, "the change of the bonds alone": 40.6}, "other_conductivities_W_per_m_K": {"at 200 K": {"pure": 81.8, "with_defects": 58.2}, "at 400 K": {"pure": 36.0, "with_defects": 29.9}, "at 600 K": {"pure": 22.3, "with_defects": 19.8}, "with boundaries that limit free paths to 20 nm, at 300 K": {"pure": 19.7, "with_defects": 16.5}, "with boundaries that limit free paths to 100 nm, at 300 K": {"pure": 32.9, "with_defects": 25.6}, "with boundaries that limit free paths to 1000 nm, at 300 K": {"pure": 44.2, "with_defects": 33.9}}, "below_which_half_of_the_heat_is_carried_by_relaxation_times_at_300_K": {"frequency_THz": {"pure": 6.9}, "free_path_nm": {"pure": 33}}, "mean_scattering_rates_of_phonons_at_300_K_per_ns": {"2 THz": {"by_the_defects": 0.3, "by_their_mass_alone": 0.036, "by_their_bonds_alone": 0.27, "in_the_pure_crystal": 55}, "3 THz": {"by_the_defects": 1.6, "by_their_mass_alone": 0.22, "by_their_bonds_alone": 1.4, "in_the_pure_crystal": 140}, "4 THz": {"by_the_defects": 5.6, "by_their_mass_alone": 0.89, "by_their_bonds_alone": 4.5, "in_the_pure_crystal": 300}, "6 THz": {"by_the_defects": 84, "by_their_mass_alone": 12, "by_their_bonds_alone": 31, "in_the_pure_crystal": 330}, "8 THz": {"by_the_defects": 120, "by_their_mass_alone": 48, "by_their_bonds_alone": 120, "in_the_pure_crystal": 370}, "12 THz": {"by_the_defects": 170, "by_their_mass_alone": 11, "by_their_bonds_alone": 170, "in_the_pure_crystal": 540}}}, "lowest_resonance": {"frequency_THz": 7.0}, "the_guest's_neighbours": [{"to": "6 O", "distance_Å": 2.32, "stretching_constant_eV_per_Å2": 6.0}], "Mg's_neighbours_in_the_pure_crystal": [{"to": "6 O", "distance_Å": 2.1, "stretching_constant_eV_per_Å2": 1.4}], "principal_stiffnesses_against_moving_that_atom_alone_eV_per_Å2": {"K": [15.1, 15.1, 15.1], "Mg in the pure crystal": [12.3, 12.3, 12.3]}}, "HSE06": {"mean_conductivity_at_300_K_without_free_carriers_W_per_m_K": {"pure": 51.2, "1e17 per cm³": 51.2, "1e18 per cm³": 51.0, "1e19 per cm³": 49.4, "1e20 per cm³": 40.2, "1e21 per cm³": 21.6}, "defects_per_cm3_that_lower_it_by": {"a tenth": 3.4e+19, "half": 6e+20}, "with_1e20_defects_per_cm3": {"fall_at_300_K_percent": 22, "added_thermal_resistivity_at_300_K_m_K_per_kW": 5.3, "conductivity_at_300_K_with_part_of_the_scattering_W_per_m_K": {"the change of mass alone": 48.0, "the change of the bonds alone": 41.6}, "other_conductivities_W_per_m_K": {"at 200 K": {"pure": 83.3, "with_defects": 59.7}, "at 400 K": {"pure": 36.7, "with_defects": 30.6}, "at 600 K": {"pure": 22.6, "with_defects": 20.1}, "with boundaries that limit free paths to 20 nm, at 300 K": {"pure": 19.8, "with_defects": 16.6}, "with boundaries that limit free paths to 100 nm, at 300 K": {"pure": 33.2, "with_defects": 25.9}, "with boundaries that limit free paths to 1000 nm, at 300 K": {"pure": 44.8, "with_defects": 34.4}}, "below_which_half_of_the_heat_is_carried_by_relaxation_times_at_300_K": {"frequency_THz": {"pure": 6.8}, "free_path_nm": {"pure": 34}}, "mean_scattering_rates_of_phonons_at_300_K_per_ns": {"2 THz": {"by_the_defects": 0.3, "by_their_mass_alone": 0.037, "by_their_bonds_alone": 0.27, "in_the_pure_crystal": 53}, "3 THz": {"by_the_defects": 1.6, "by_their_mass_alone": 0.22, "by_their_bonds_alone": 1.4, "in_the_pure_crystal": 130}, "4 THz": {"by_the_defects": 5.5, "by_their_mass_alone": 0.91, "by_their_bonds_alone": 4.5, "in_the_pure_crystal": 290}, "6 THz": {"by_the_defects": 79, "by_their_mass_alone": 12, "by_their_bonds_alone": 30, "in_the_pure_crystal": 330}, "8 THz": {"by_the_defects": 120, "by_their_mass_alone": 47, "by_their_bonds_alone": 120, "in_the_pure_crystal": 370}, "12 THz": {"by_the_defects": 180, "by_their_mass_alone": 11, "by_their_bonds_alone": 170, "in_the_pure_crystal": 540}}}, "lowest_resonance": {"frequency_THz": 7.1}, "the_guest's_neighbours": [{"to": "6 O"}], "Mg's_neighbours_in_the_pure_crystal": [{"to": "6 O", "distance_Å": 2.1, "stretching_constant_eV_per_Å2": 1.3}], "principal_stiffnesses_against_moving_that_atom_alone_eV_per_Å2": {"K": [15.2, 15.2, 15.2], "Mg in the pure crystal": [12.3, 12.3, 12.3]}}, "PBEsol": {"mean_conductivity_at_300_K_without_free_carriers_W_per_m_K": {"pure": 50.5, "1e17 per cm³": 50.5, "1e18 per cm³": 50.3, "1e19 per cm³": 48.7, "1e20 per cm³": 39.6, "1e21 per cm³": 21.0}, "defects_per_cm3_that_lower_it_by": {"a tenth": 3.3e+19, "half": 5.8e+20}, "with_1e20_defects_per_cm3": {"fall_at_300_K_percent": 22, "added_thermal_resistivity_at_300_K_m_K_per_kW": 5.5, "conductivity_at_300_K_with_part_of_the_scattering_W_per_m_K": {"the change of mass alone": 47.3, "the change of the bonds alone": 40.9}, "other_conductivities_W_per_m_K": {"at 200 K": {"pure": 81.1, "with_defects": 58.0}, "at 400 K": {"pure": 36.2, "with_defects": 30.1}, "at 600 K": {"pure": 22.3, "with_defects": 19.8}, "with boundaries that limit free paths to 20 nm, at 300 K": {"pure": 20.0, "with_defects": 16.8}, "with boundaries that limit free paths to 100 nm, at 300 K": {"pure": 33.5, "with_defects": 26.2}, "with boundaries that limit free paths to 1000 nm, at 300 K": {"pure": 44.8, "with_defects": 34.4}}, "below_which_half_of_the_heat_is_carried_by_relaxation_times_at_300_K": {"frequency_THz": {"pure": 6.9}, "free_path_nm": {"pure": 30}}, "mean_scattering_rates_of_phonons_at_300_K_per_ns": {"2 THz": {"by_the_defects": 0.31, "by_their_mass_alone": 0.04, "by_their_bonds_alone": 0.27, "in_the_pure_crystal": 55}, "3 THz": {"by_the_defects": 1.6, "by_their_mass_alone": 0.24, "by_their_bonds_alone": 1.4, "in_the_pure_crystal": 150}, "4 THz": {"by_the_defects": 5.7, "by_their_mass_alone": 1.0, "by_their_bonds_alone": 4.4, "in_the_pure_crystal": 290}, "6 THz": {"by_the_defects": 82, "by_their_mass_alone": 14, "by_their_bonds_alone": 29, "in_the_pure_crystal": 310}, "8 THz": {"by_the_defects": 120, "by_their_mass_alone": 41, "by_their_bonds_alone": 110, "in_the_pure_crystal": 350}, "12 THz": {"by_the_defects": 180, "by_their_mass_alone": 12, "by_their_bonds_alone": 170, "in_the_pure_crystal": 550}}}, "lowest_resonance": {"frequency_THz": 7.0}, "the_guest's_neighbours": [{"to": "6 O"}], "Mg's_neighbours_in_the_pure_crystal": [{"to": "6 O", "distance_Å": 2.1, "stretching_constant_eV_per_Å2": 1.3}], "principal_stiffnesses_against_moving_that_atom_alone_eV_per_Å2": {"K": [14.4, 14.4, 14.4], "Mg in the pure crystal": [11.8, 11.8, 11.8]}}}, "structure": {"host": {"cell_in_Å": {"r²SCAN": {"a": 4.193}, "HSE06": {"a": 4.197}, "PBEsol": {"a": 4.208}}, "sites_in_r²SCAN": [["Mg", "4a", 0.0, 0.0, 0.0], ["O", "4b", 0.5, 0.5, 0.5]], "starting_structure": "a measured one from the Crystallography Open Database"}, "the_guest's_place_in_r²SCAN_as_fractions_of_the_cell": [0.0, 0.0, 0.0], "nearby_atoms_in_r²SCAN_in_Å_from_the_guest_with_x_along_a_and_y_in_the_plane_of_a_and_b": [["K", 0.0, 0.0, 0.0], ["O", 0.0, 0.0, 2.32], ["O", 0.0, 2.32, 0.0], ["O", -2.32, 0.0, 0.0], ["O", 2.32, 0.0, 0.0], ["O", 0.0, -2.32, 0.0], ["O", 0.0, 0.0, -2.32], ["Mg", 2.1, 2.1, 0.0], ["Mg", -2.1, -2.1, 0.0], ["Mg", -2.1, 0.0, -2.1], ["Mg", 0.0, 2.1, -2.1], ["Mg", 2.1, 0.0, 2.1], ["Mg", 0.0, -2.1, 2.1], ["Mg", 2.1, -2.1, 0.0], ["Mg", 0.0, -2.1, -2.1], ["Mg", 2.1, 0.0, -2.1], ["Mg", -2.1, 2.1, 0.0], ["Mg", -2.1, 0.0, 2.1], ["Mg", 0.0, 2.1, 2.1]]}, "notes": {"on all the methods": ["These values are for this defect alone, spread at random, with no clusters or precipitates. The higher concentrations may be far more than the crystal can dissolve.", "A charged defect comes with free carriers or with other defects that balance its charge, and their own scattering is left out, as is any heat that carriers conduct. For a shallow dopant, the free carriers can scatter more than the dopant does.", "The charge's pull on the ions is included only within the supercell. In 16 tests in r²SCAN, carrying it on to 11 Å by Coulomb's law typically raised the added resistivity by about 10% (from −4 to +21%), so it's probably a little low here, unless other charges screen that pull. The rates at the lowest frequencies typically rose by half, and at most nearly threefold, while some others fell. In 56 more tests it moved the lowest resonance by over 10% in about a tenth, and at most by a factor of two.", "Spin–orbit coupling is left out.", "In r²SCAN, the added resistivity at 1e20 per cm³ changes by 0.79% without the finest mesh of wavevectors, by relaxation times, and by 1.3% if the second neighbours' own force constants come from the strain alone.", "The pure crystal's own force constants and scattering rates were calculated once beforehand, in 138 core-hours, which the runs below leave out.", "VASP prints its BRMIX warning once in a charged cell's first, rough run, since that starts from neutral atoms' density. That one is harmless."]}, "run_times": ["r²SCAN relaxation in VASP, 2 runs (64 to 216 atoms): 423 to 1,351 s each on 32 vCPUs (AMD EPYC, Intel Xeon).", "r²SCAN relaxation in VASP (64 atoms): 46 s on 16 vCPUs (Intel Xeon).", "r²SCAN force constants in VASP (64 atoms): 577 s on 16 vCPUs (AMD EPYC).", "the change in the force constants, and the supercell's stability, 4 runs: 2 s each on 4 vCPUs (AMD EPYC, Intel Xeon).", "r²SCAN force constants in VASP (216 atoms): 1,855 s on 32 vCPUs (AMD EPYC).", "the T-matrix, and the Boltzmann equation in phono3py, 3 runs: 434 to 527 s each on 16 vCPUs (AMD EPYC).", "the scattering's phase shifts, for any resonances, 3 runs: 82 to 95 s each on 16 vCPUs (AMD EPYC).", "HSE06 relaxation in VASP (64 atoms): 185 s on 16 vCPUs (Intel Xeon).", "HSE06 force constants in VASP (64 atoms): 768 s on 16 vCPUs (AMD EPYC).", "PBEsol relaxation in VASP (64 atoms): 54 s on 16 vCPUs (AMD EPYC).", "PBEsol force constants in VASP (64 atoms): 211 s on 16 vCPUs (Intel Xeon)."]}